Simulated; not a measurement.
{"formula": "LiCe3S6", "space_group": "Cmc2_1", "property": "refractive index and optical absorption", "method": {"name": "r²SCAN by independent particles, moved to HSE06's gap, without excitons, local fields, phonons or spin–orbit coupling", "program": "dft", "known_error": "We have no test on magnets, and in our tests on 54 other crystals with direct gaps over 1.2 eV, it missed the refractive index measured below the gap by 3% on average."}, "notes": ["Spin–orbit coupling, which is left out, splits a partly filled f shell, and may change the gap and this spectrum markedly.", "The onsets share the error of HSE06's gap. We have no test on such magnets, and in our tests on 44 magnetic insulators of 3d metals HSE06 missed the measured gap by 0.7 eV on average.", "Coordinates of k are in the reciprocal axes of the conventional cell.", "The remaining notes are on the crystal's structure and ground state.", "r²SCAN leaves the 4f electron of trivalent Ce at the Fermi level, which can make an insulator a metal. A partly filled 4f shell has several states in r²SCAN, and a calculation can end in one that is up to 0.1 eV per atom above the lowest.", "Beside the open 4f shell of trivalent Ce, Eu or Yb, the gap in r²SCAN usually opens at the 4f levels, and was 4 to 8 times too narrow in our tests on five oxides.", "r²SCAN can choose the wrong magnetic order, or give one to a crystal that really has none."], "caution": "Some of these results are doubtful; see the notes after them.", "structure": {"cell": {"a": 10.753, "b": 13.24, "c": 6.688}, "sites": [["Li", "4a", 0, 0.1909, 0], ["Ce", "4a", 0, 0.3914, 0.3789], ["Ce", "8b", 0.1799, 0.1048, 0.4681], ["S", "4a", 0, 0.0276, 0.183], ["S", "4a", 0, 0.2289, 0.6345], ["S", "8b", 0.1599, 0.4723, 0.6709], ["S", "8b", 0.1683, 0.2693, 0.1956]], "relaxed_in": "r²SCAN", "starting_structure": "a calculated one from the Alexandria database"}, "values": {"refractive_index_at_long_wavelengths": 3.4, "electronic_permittivity": 11.6, "refractive_index_at_589_nm": 3.13, "refractive_index_at_589_nm_by_polarisation": {"along a": 3.11, "along b": 3.27, "along c": 3.01}, "birefringence_at_long_wavelengths": 1.383, "birefringence_at_589_nm": 0.259, "abbe_number": null, "onset_of_direct_absorption_at_1_per_μm_eV": 0.53, "onset_above_band_gap_eV": 0.03, "onset_of_direct_absorption_at_10_per_μm_eV": 0.53, "direct_absorption_at_589_nm_per_μm": 28, "efficiency_of_an_ideal_solar_cell_0.5_μm_thick_by_direct_absorption_percent": 11.4}, "ground_state": {"method": "r²SCAN", "program": "dft", "energy_above_hull_meV_per_atom": 26, "magnetic_order": "antiferromagnetic", "kind_of_order_is_decided_in_this_method": false}, "notes_on_the_results": {"notes": ["Every transition is moved up by 0.36 eV, which makes the least direct gap 0.53 eV, as in HSE06. The band gap in HSE06 is 0.50 eV, and without phonons nothing is absorbed between the two.", "The transition across r²SCAN's least direct gap, at the zone-boundary point k = (0.5, 0.5, 0.5), is weak: its Kane energy 2|p|²/m is 0.01 eV, as a mean over polarisations (0.04 along a, 0.00 along b and 0.00 along c). No transition at that point up to 3.0 eV higher has a mean Kane energy of 1 eV. But absorption is strong just above that gap, so the transition across the least direct gap doesn't describe the edge.", "Some polarisation reaches 1 per μm at 0.53 eV, and at 1.50 eV all of them do, a spread of 0.97 eV. By axis, it is first reached at 0.53 eV along a, 0.68 eV along b and 1.50 eV along c. In between, the strongest absorption falls back to 0.53 per μm, at 1.40 eV.", "Up to 8 eV, the mean ε₂, smoothed by 0.1 eV, has peaks of 8.2 at 2.0 eV and 9.0 at 7.1 eV.", "Light of 589 nm lies above the direct gap, so the index there is the real part of a complex one, which we haven't tested and which can change fast with the wavelength. The mean index doesn't rise from 656 nm to 486, where it is 3.75 and 2.87, so it has no Abbe number.", "Sunlight (AM1.5G) offers 66.7 mA/cm² above the band gap of 0.50 eV, of which a film 500 nm thick on a mirror, with no reflection at its front, absorbs 51.9. With only the radiative loss of a perfect absorber with that gap, a film's efficiency would be 11.4%. That is as uncertain as the absorption near the edge.", "The shift exceeds the gap that it corrects, so the strength of the absorption near the edge is uncertain. Where that absorption is strong, the index is uncertain too, even at long wavelengths. In a magnet one shift for all transitions is crude, and those within an ion's own shell, which colour many such crystals, are missing. r²SCAN misplaces the f levels of Ce, so the transitions from or to them are unreliable.", "The remaining notes are on the crystal's structure and ground state.", "The magnetic order is undecided, since the lowest states are too close to rank with confidence."]}, "run_times": {"this_property": ["HSE06 single point with band energies, 3 runs (20 atoms, 3×3×3 k-mesh, spin-polarised): from 20 min (bands at 7 k-points) to 30 min (bands at 14 k-points) on 16 vCPUs (AMD EPYC), summing to 70 min.", "HSE06 single point with band energies (20 atoms, 3×3×3 k-mesh, bands at 8 k-points, spin-polarised): 53 min on 32 vCPUs (Intel Xeon).", "PBEsol+U single point, with its SCF unconverged, 2 runs (20 atoms, 8 k-points, spin-polarised): 7.6 to 16 min each on 4 vCPUs (Intel Xeon).", "PBEsol+U single point, 2 runs (20 atoms, 8 k-points, spin-polarised): 12 to 20 min each on 4 vCPUs (Intel Xeon).", "PBEsol+U search for the lowest filling of the orbitals (20 atoms, 8 k-points, spin-polarised, light settings): 11 min on 16 vCPUs (Intel Xeon).", "r²SCAN single point with independent-particle optics, 2 runs (20 atoms, 90 k-points, spin-polarised): 3.3 min (1 k-point for the optics, 97 empty bands) and 42 min (160 empty bands, k·p interpolation between the k-points) on 16 vCPUs (AMD EPYC).", "Together these used 66 vCPU-hours."]}}